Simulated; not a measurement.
{"formula": "C16H22N8O", "space_group": "C2", "property": "spin–orbit splittings at the band edges", "method": {"name": "r²SCAN with spin–orbit coupling", "program": "dft", "known_error": "In our tests on 11 semiconductors with no atom heavier than tellurium, r²SCAN's split-off energies were typically 5% under the measured ones (in Carrier and Wei, arXiv:cond-mat/0403409), while its gaps are usually too narrow, and its spin splittings have had only one test against measurement (Sakano et al., arXiv:1205.3005)."}, "notes": ["The bands, and so the gap, were made self-consistent with spin–orbit coupling, with no atom moved.", "Coordinates of k are in the reciprocal axes of the conventional cell.", "The remaining notes are on the crystal's structure and ground state.", "In a crystal of molecules, the gap in r²SCAN+rVV10 was typically 35 to 45% narrower than by G₀W₀ in our tests."], "values": {"r²SCAN_gap_without_the_coupling_eV": 3.38, "r²SCAN_gap_with_the_coupling_eV": 3.38, "valence_top_at": "zone-boundary point k = (1, 0, 0)", "conduction_bottom_at": "Γ", "valence_spin_splitting_meV": 0, "valence_spin_splitting_coefficient_α_eV_Å": "under 0.05", "conduction_spin_splitting_meV": 0, "conduction_spin_splitting_coefficient_α_eV_Å": "under 0.05"}, "structure": {"cell": {"a": 16.031, "b": 7.576, "c": 7.992, "beta": 118.37}, "sites": [["C", "4c", 0.0947, 0, 0.7516], ["C", "4c", 0.1253, 0.7228, 0.2393], ["C", "4c", 0.1561, 0.5115, 0.8335], ["C", "4c", 0.1705, 0.6738, 0.4439], ["C", "4c", 0.176, 0.0305, 0.946], ["C", "4c", 0.2322, 0.4858, 0.0151], ["C", "4c", 0.2279, 0.1211, 0.2525], ["C", "4c", 0.2336, 0.1858, 0.4208], ["H", "4c", 0.0131, 0.5235, 0.65], ["H", "4c", 0.0441, 0.4212, 0.8664], ["H", "4c", 0.0551, 0.2114, 0.0348], ["H", "4c", 0.0426, 0.1059, 0.7131], ["H", "4c", 0.0589, 0.8759, 0.7483], ["H", "4c", 0.0795, 0.6167, 0.1509], ["H", "4c", 0.082, 0.8416, 0.2107], ["H", "4c", 0.1186, 0.99, 0.6449], ["H", "4c", 0.1789, 0.7489, 0.1955], ["H", "4c", 0.1757, 0.2346, 0.4407], ["H", "4c", 0.2184, 0.4355, 0.1261], ["O", "2a", 0, 0.292, 0], ["N", "4c", 0.0653, 0.4793, 0.7775], ["N", "4c", 0.1171, 0.6082, 0.5176], ["N", "4c", 0.1556, 0.0989, 0.0766], ["N", "4c", 0.1798, 0.5771, 0.7025]], "relaxed_in": "r²SCAN+rVV10", "starting_structure": "a measured one from the Crystallography Open Database"}, "ground_state": {"method": "r²SCAN+rVV10", "program": "dft", "energy_above_hull_meV_per_atom": 156, "magnetic_order": "none"}, "notes_on_the_results": {"notes": ["Without the coupling, neither edge is a threefold level that lies clear of the other bands, so no split-off energy is given.", "Spins at the valence edge: the band's two branches lie within 1 meV of each other. Near the zone-boundary point k = (1, 0, 0) they have no splitting that is linear in k, or one with a coefficient under 0.05 eV Å.", "Spins at the conduction edge: the band's two branches lie within 1 meV of each other. Near Γ they have no splitting that is linear in k, or one with a coefficient under 0.05 eV Å.", "The remaining notes are on the crystal's structure and ground state.", "Its volume ends 6% smaller than in the measured structure from which it began. The calculation leaves out thermal and zero-point expansion."]}, "run_times": {"this_property": ["r²SCAN single point, 2 runs (47 atoms): 7 s (3×3×3 k-mesh) and 21 s (96 k-points) on 16 vCPUs (AMD EPYC).", "r²SCAN single point with band energies, 3 runs (47 atoms, 3×3×3 k-mesh): from 8 s (bands at 11 k-points) to 14 s (bands at 42 k-points) on 16 vCPUs (AMD EPYC), summing to 30 s.", "r²SCAN+SOC single point with band energies (47 atoms, 3×3×3 k-mesh, with a search for the band edges over many further k-points): 78 s on 16 vCPUs (AMD EPYC).", "Together these used 36 vCPU-minutes."]}}